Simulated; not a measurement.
{"formula": "Rb2K2HgSb2", "space_group": "R-3m", "property": "Mössbauer parameters", "of": {"nucleus": "121Sb"}, "method": {"name": "r²SCAN+rVV10", "program": "dft", "known_error": "In our tests its isomer shifts missed 16 measured ones by 0.5 mm/s on average, and its quadrupole couplings missed 83 measured ones of various elements, three of them Sb's, by 10% in the median."}, "notes": ["The parameters are for atoms at rest. Velocities are for the γ ray of 37.13 keV. The coupling is eQVzz, for the ground level's tabulated quadrupole moment Q of −543 mb (Stone, IAEA, INDC(NDS)-0833, 2021).", "The isomer shift is against InSb, from the density at the nucleus by a straight line that is fitted to the measured shifts of 16 sites. In our tests that line put InSb itself at +0.47 mm/s, and not at zero. How well it ranks similar crystals hasn't been tested.", "Spin–orbit coupling is left out, which can move the gradients at and beside Hg and Sb. In our tests it moved some heavy elements' by next to nothing, and Bi's in Bi₂Se₃ by over half.", "The remaining notes are on the crystal's structure and ground state.", "Without spin–orbit coupling, a narrow gap in r²SCAN+rVV10 of a compound of Sb, Te, Hg or Tl can be too wide as well as too narrow."], "values": {"sites": {"Sb": {"isomer_shift_mm_per_s": 0.49, "quadrupole_coupling_mm_per_s": -10.4, "Vzz_1e21_V_per_m2": 23.7, "asymmetry": 0, "Vzz_axis": "along c (towards a neighbouring Hg)"}}}, "structure": {"cell": {"a": 6.111, "c": 29.489}, "sites": [["Rb", "6c", 0, 0, 0.3818], ["K", "6c", 0, 0, 0.208], ["Hg", "3a", 0, 0, 0], ["Sb", "6c", 0, 0, 0.0902]], "relaxed_in": "r²SCAN+rVV10", "starting_structure": "a calculated one from the Open Quantum Materials Database"}, "ground_state": {"method": "r²SCAN+rVV10", "program": "dft", "energy_above_hull_meV_per_atom": 0, "magnetic_order": "none"}, "notes_on_the_results": {"notes": ["By Löwdin's projections, Sb's valence shell holds 1.79 s and 4.58 p electrons, of which the p orbital along the axis of Vzz holds 1.31 electrons, and the two across it 1.64 each on average. These counts move charge from anions to cations, so they compare only between sites with like neighbours, and to about 0.03 electron. In our tests such counts followed large changes of a gradient, but not always those of about 10%. In a few test crystals an s electron was worth about −19 mm/s of shift, and a p electron +1."]}, "run_times": {"this_property": ["r²SCAN+rVV10 single point with electric field gradients (7 atoms, 108 k-points): 24 s on 4 vCPUs (Intel Xeon).", "r²SCAN+rVV10 single point (7 atoms, 108 k-points): 28 s on 4 vCPUs (Intel Xeon).", "Together these used 3.5 vCPU-minutes."]}}